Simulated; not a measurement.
{"formula": "Rb2ZrF6", "space_group": "P-3m1", "property": "electronic permittivity and Born charges", "method": {"name": "HSE06 perturbation theory, with the ions held, on the structure from r²SCAN", "program": "dft", "known_error": "In our tests of HSE06 on 19 crystals without moments, the electronic permittivity was typically 2% from the measured one, and at worst 35% too low."}, "notes": ["The indices and the reflectance, at normal incidence, hold well below the gap and above the vibrations, and the polarisability is by Clausius and Mossotti's relation. A single permittivity is a mean over directions, and the single index and the reflectance follow from the mean electronic permittivity. The principal indices are listed lowest first, and the birefringence is their spread.", "Tensors have x along a and y in the plane of a and b, and a Born tensor is that of the atom at its site's listed position, with a row for each direction of the field.", "The structure's stability wasn't tested in HSE06.", "The remaining notes are on the crystal's structure and ground state.", "The gap of a halide in r²SCAN is typically 25 to 35% too narrow, by our tests."], "structure": {"cell": {"a": 6.124, "c": 4.766}, "sites": [["Rb", "2d", "1/3", "2/3", 0.3019], ["Zr", "1a", 0, 0, 0], ["F", "6i", 0.1592, 0.8408, 0.7691]], "relaxed_in": "r²SCAN", "starting_structure": "a measured one from the Crystallography Open Database"}, "values": {"electronic_permittivity": 2.1, "refractive_index": 1.45, "principal_refractive_indices": [1.439, 1.455, 1.455], "birefringence": 0.017, "reflectance_below_the_gap": 0.034, "electronic_polarisability_Å3_per_formula_unit": 9.93, "electronic_permittivity_tensor": [[2.12, 0, 0], [0, 2.12, 0], [0, 0, 2.07]], "born_charges_e": [{"site": "Rb", "mean": 1.27}, {"site": "Zr", "mean": 4.36, "tensor": [[4.45, 0, 0], [0, 4.45, 0], [0, 0, 4.18]]}, {"site": "F", "mean": -1.15, "tensor": [[-1.33, 0.29, 0.43], [0.29, -1.0, -0.25], [0.43, -0.25, -1.12]]}]}, "ground_state": {"method": "r²SCAN", "program": "dft", "energy_above_hull_meV_per_atom": 0, "magnetic_order": "none"}, "run_times": {"this_property": ["HSE06 single point (9 atoms, 18 k-points): 8 s on 16 vCPUs (AMD EPYC).", "HSE06 DFPT permittivity and Born charges with their ground state (9 atoms, 18 k-points, further k-points of its own for the field's response): 20 s on 16 vCPUs (AMD EPYC).", "Together these used 7.5 vCPU-minutes."]}}